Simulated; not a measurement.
{"formula": "CsUTiSe5", "space_group": "Pmma", "property": "band gap", "method": {"name": "HSE06, without phonons or spin–orbit coupling", "program": "dft", "known_error": "In our tests HSE06 left no gap in two magnets that are measured to have one of about 1 eV or more."}, "notes": ["The calculation keeps the crystal's symmetry, so it could miss a gap that needs orbitals or charges to order, or atoms to pair.", "The remaining notes are on the crystal's structure and ground state.", "A partly filled 5f shell has several states in r²SCAN, and a calculation can end in one that is up to 0.1 eV per atom above the lowest, with another gap and another ranking of the magnetic orders.", "The ground state's moments on uranium are the spins alone, without the orbital moments that spin–orbit coupling brings. The real moments on uranium, and their order, may be quite different, or they may vanish.", "r²SCAN puts the filled 5f levels of uranium too high and the empty ones too low, which can close a gap, and then makes its magnetic order unreliable.", "r²SCAN+rVV10 can give a metal moments that are too large, or that the real one lacks, and can choose the wrong order."], "caution": "Some of these results are doubtful; see the notes after them.", "values": {"band_gap_eV": 0.0}, "structure": {"cell": {"a": 5.726, "b": 7.821, "c": 9.791}, "sites": [["Cs", "2e", 0.25, 0, 0.2143], ["U", "2f", 0.25, 0.5, 0.6635], ["Ti", "2b", 0, 0.5, 0], ["Se", "2f", 0.25, 0.5, 0.2168], ["Se", "4h", 0, 0.254, 0.5], ["Se", "4k", 0.25, 0.2659, 0.889]], "relaxed_in": "r²SCAN+rVV10", "starting_structure": "a calculated one, made by putting other elements into a structure from the Materials Project or the Crystallography Open Database and relaxing it with the learned potential PET-OMat"}, "ground_state": {"method": "r²SCAN+rVV10", "program": "dft", "energy_above_hull_meV_per_atom": 1, "band_gap_eV": 0.0, "band_gap_with_spin_orbit_eV": 0.0, "magnetic_order": "ferromagnetic", "kind_of_order_is_decided_in_this_method": false}, "notes_on_the_results": {"notes": ["Neither spin has a gap at the Fermi level in HSE06.", "HSE06's state is the lower of two that were found with the d or f orbitals filled differently, by 13 meV per atom.", "The remaining notes are on the crystal's structure and ground state.", "The magnetic order is undecided, since the lowest states are too close to rank with confidence."]}, "run_times": {"this_property": ["HSE06 single point with band energies, 3 runs (16 atoms, 54 k-points, bands at 10 k-points, spin-polarised): 24 to 57 min each on 32 vCPUs (Intel Xeon), summing to 1.8 h.", "PBEsol+U single point, 9 runs (16 atoms, 8 k-points, spin-polarised): 33 s to 5.8 min each on 4 vCPUs (Intel Xeon), summing to 25 min.", "PBEsol+U search for the lowest filling of the orbitals (16 atoms, 8 k-points, spin-polarised, light settings): 20 min on 4 vCPUs (Intel Xeon).", "HSE06 single point with band energies, with its SCF unconverged, 2 runs (16 atoms, 54 k-points, bands at 10 k-points, spin-polarised): 2.7 to 4.6 min each on 32 vCPUs (Intel Xeon).", "Together these used 63 vCPU-hours."]}}